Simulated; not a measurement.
{"formula": "Ce2CoTiS5", "space_group": "Cmc2_1", "property": "a calculation that gave no result", "of": {"calculation": "an absorption spectrum", "settings": {"gap": "HSE06", "wavelength": 589, "thickness": 500}}, "method": {"name": "an absorption spectrum, for the crystal as relaxed in r²SCAN", "program": "dft"}, "notes": ["The remaining notes are on the crystal's structure and ground state.", "r²SCAN leaves the 4f electron of trivalent Ce at the Fermi level, which can make an insulator a metal. A partly filled 4f shell has several states in r²SCAN, and a calculation can end in one that is up to 0.1 eV per atom above the lowest.", "r²SCAN's large moments can open a gap in a chalcogenide or pnictide of Fe, Co or Ni that is really a metal, as FeSe is, though a real gap may also be over twice as wide.", "r²SCAN can choose the wrong magnetic order, or give one to a crystal that really has none.", "r²SCAN puts the magnetic metals Cr, Fe and Co too low in energy beside many of their compounds, so this crystal's energy above the hull may be too high."], "caution": "The crystal's structure or ground state is in some doubt; see the notes after the results.", "structure": {"cell": {"a": 3.885, "b": 16.37, "c": 11.344}, "sites": [["Ce", "4a", 0, 0.1269, 0], ["Ce", "4a", 0, 0.1186, 0.3835], ["Co", "4a", 0, 0.4317, 0.1378], ["Ti", "4a", 0, 0.1895, 0.6966], ["S", "4a", 0, 0.0466, 0.7311], ["S", "4a", 0, 0.3057, 0.0512], ["S", "4a", 0, 0.2947, 0.347], ["S", "4a", 0, 0.3477, 0.6939], ["S", "4a", 0, 0.5002, 0.9627]], "relaxed_in": "r²SCAN", "starting_structure": "a calculated one from the Alexandria database"}, "ground_state": {"method": "r²SCAN", "program": "dft", "energy_above_hull_meV_per_atom": 26, "magnetic_order": "ferrimagnetic"}, "notes_on_the_results": {"notes": ["The electrons settled in another state when the spectrum was calculated.", "The remaining notes are on the crystal's structure and ground state.", "The crystal's relaxation moved far from the starting structure.", "In its magnetic order, a distortion shifts atoms by up to 0.07 Å, which is averaged out in the structure that is given."]}, "run_times": {"this_calculation": ["r²SCAN single point with independent-particle optics, with its SCF unconverged, 4 runs (36 atoms, 72 k-points, spin-polarised): from 11 min to 54 min (both of those: 1 k-point for the optics, 179 empty bands) on 16 vCPUs, summing to 2.3 h.", "r²SCAN single point with independent-particle optics (36 atoms, 72 k-points, 1 k-point for the optics, 179 empty bands, spin-polarised): 64 min on 32 vCPUs (Intel Xeon).", "Together these used 70 vCPU-hours."]}}